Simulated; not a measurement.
{"formula": "MgZn3F8", "space_group": "Cm", "property": "lattice thermal conductivity", "of": {"temperature_K": 300}, "method": {"name": "the phonons' Boltzmann equation with three-phonon, four-phonon and isotope scattering, and wave-like tunnelling between branches, on forces from r²SCAN", "program": "The DFT code, phono3py 4.13 and FourPhonon 1.3, with our own scripts for the force constants", "known_error": "In our tests near 300 K, some in PBEsol, crystals that were too anharmonic for this method or had imaginary modes came out at 0.3 to 4 times the measured value."}, "notes": ["Mg and Zn are ordered here on sites with like surroundings, over which a real sample may mix them at random. The conductivity is the ordered model's. Scattering by disorder is left out, so the disordered alloy's may be several times lower, above all where it mixes unlike masses.", "An element's sites are numbered in the order in which the structure lists them.", "Wavevectors q are in the reciprocal axes of the conventional cell.", "The remaining notes are on the crystal's structure and ground state.", "The gap of a halide in r²SCAN is typically 25 to 35% too narrow, by our tests."], "caution": "Some of these results are doubtful; see the notes after them.", "structure": {"cell": {"a": 12.755, "b": 3.901, "c": 6.671, "beta": 106.92}, "sites": [["Mg", "2a", 0, 0, 0], ["Zn", "2a", 0.1008, 0, 0.5893], ["Zn", "2a", 0.2994, 0, 0.0063], ["Zn", "2a", 0.3992, 0, 0.5939], ["F", "2a", 0.0616, 0, 0.2927], ["F", "2a", 0.1359, 0, 0.9172], ["F", "2a", 0.2637, 0, 0.6822], ["F", "2a", 0.3294, 0, 0.3028], ["F", "2a", 0.468, 0, 0.9502], ["F", "2a", 0.5605, 0, 0.5982], ["F", "2a", 0.8415, 0, 0.0003], ["F", "2a", 0.9359, 0, 0.6655]], "relaxed_in": "r²SCAN", "starting_structure": "a calculated one from the Alexandria database"}, "values": {"conductivity_W_per_m_K": null}, "ground_state": {"method": "r²SCAN", "program": "dft", "energy_above_hull_meV_per_atom": 68, "magnetic_order": "none"}, "notes_on_the_results": {"notes": ["The conductivity isn't settled, since at 300 K the calculated widths of its phonons are on average 8.3% of their frequencies, and we trust this perturbation theory only up to 8%. Without four-phonon scattering, whose calculated rates are unsure once they are so high, the mean width would be 5.5%. The fitted force constants give no imaginary phonon.", "The solution itself came to 1.77 W/(m K), as a mean over directions. That and the figures below may be far off, and count as no values. In our tests, crystals that were too anharmonic mostly came out at 0.4 to 0.9 times their measured conductivities, but CuI at 4 times. The force constants were fitted to the forces in 142 randomly displaced supercells, with Born charges found by perturbation theory with r²SCAN.", "By direction, the solution came to 1.54 W/(m K) along a, 2.15 along b and 1.62 along c.", "The heat capacity is 2.67 MJ/(m³ K). In displacements as large as classical thermal motion's, the cubic forces are 22% of the harmonic ones. The strongest bonds set that figure, which says little of a loosely held atom. Over all the modes, most of which carry little heat, the phonons' widths are on average 8.3% of their frequencies, and would be 5.5% without four-phonon scattering. Four-phonon collisions make 28% of the scattering of those that carry the heat.", "Half of the heat is carried by phonons below 42 cm⁻¹, and nine tenths below 219, in a spectrum that reaches 655 and whose widest gap runs from 532 to 583. Half is carried by free paths of over 12 nm, in modes that hold 0.64% of the heat capacity. Half is carried by phonons that are faster than 2.4 km/s, and half by those that live longer than 4.2 ps. These medians follow whichever modes still carry the heat, so more scattering can raise them.", "By frequency, in steps of 50 cm⁻¹ from zero, the shares of the heat are 61, 18, 5, 5, 3, 1 and 3%, with 4% above 350. By branch, counted from the lowest at each wavevector, the first 6 carry 32, 33, 12, 1, 1 and 0%, and the other 30 together 21%.", "These are the 8 modes with the largest shares of the heat on this mesh of 910 wavevectors, each with its number of equivalent wavevectors, its frequency, speed and lifetime, and their joint share: branch 2 at q = (0, 1/13, 0), ×2, 15 cm⁻¹, 2.4 km/s, 57 ps, 2.9%; branch 2 at q = (1/5, 0, 0), ×2, 12 cm⁻¹, 3.5 km/s, 32 ps, 2.6%; branch 3 at q = (1/5, 0, 0), ×2, 30 cm⁻¹, 5.4 km/s, 12 ps, 2.4%; branch 1 at q = (1/5, 1/13, 0), ×4, 19 cm⁻¹, 2.9 km/s, 19 ps, 2.4%; branch 1 at q = (0, 1/13, 0), ×2, 10 cm⁻¹, 1.8 km/s, 76 ps, 2.2%; branch 1 at q = (1/5, 0, 0), ×2, 9 cm⁻¹, 1.6 km/s, 120 ps, 2.0%; branch 2 at q = (0, 0, 1/7), ×2, 15 cm⁻¹, 1.9 km/s, 56 ps, 2.0%; branch 2 at q = (1/5, 1/13, 0), ×4, 23 cm⁻¹, 2.8 km/s, 14 ps, 1.6%. The modes nearest Γ also stand for the longer waves that the mesh misses, so their shares, and those of the lowest frequencies, depend on the mesh. The four-phonon rates are sampled at random, so the lifetime and share of a mode that is scattered mostly that way can be far off.", "It would be 33% higher without four-phonon scattering, the same with one isotope of each element, and the same by relaxation times. Tunnelling between modes gives 31% of it, or 0.55 W/(m K), which is left out of the shares of the heat above. Our own correction for the longest sound waves, which phono3py's mesh samples poorly, gives 9% of the conductivity. In grains of 100 nm, whose walls scatter every phonon, it is 1.53 W/(m K), or 86% as much. That includes 0.55 W/(m K) of tunnelling, which was calculated again with the walls' scattering added to the modes' widths. Of the heat in those grains, tunnelling aside, half is carried below 48 cm⁻¹ and nine tenths below 251, and the lowest three branches carry 71%. With tunnelling, the conductivity within such a grain is 1.32 W/(m K) along a, 1.89 along b and 1.39 along c. Tunnelling isn't calculated again for the mean values without four-phonon scattering and with one isotope of each element, but is held at 0.55 W/(m K).", "By the fitted force constants, the lowest optical mode at Γ is 80 cm⁻¹, moving the atoms mostly along b, with 65% of its kinetic energy on Zn (31% on Zn2 and 28% on Zn1) and 34% on F (19% on F4); and the lowest mode of the waves that double the cell, at the zone-boundary point q = (1, 0, 0), is 27 cm⁻¹, moving the atoms mostly along b, with 54% of its kinetic energy on Zn (19% on Zn1 and 19% on Zn3) and 40% on F. Under 40 cm⁻¹ the fit can be off by tens of cm⁻¹, and can hide a weak instability. A mode can be low because its atoms are heavy, so these shares needn't show which atom is held most loosely.", "At 300 K its phonons are strongly damped. Heat then also shifts their frequencies, which is left out, and can change the value by a third or more.", "A separate calculation of its harmonic spectrum, by frozen waves, found no imaginary mode at its own wavevectors."]}, "run_times": {"this_property": ["Drawing of randomly displaced supercells: 2 s on 4 vCPUs (AMD EPYC).", "r²SCAN single point, 116 runs: from 6 s (36 atoms, 4 k-points) to 22 s (36 atoms, 12 k-points) on 4 vCPUs (AMD EPYC), summing to 25 min.", "r²SCAN single point, 30 runs (60 atoms): from 7 s (8 k-points) to 14 s (12 k-points) on 16 vCPUs (AMD EPYC), summing to 4.7 min.", "r²SCAN DFPT permittivity and Born charges with their ground state (12 atoms, 72 k-points, further k-points of its own for the field's response): 10 s on 16 vCPUs (AMD EPYC).", "phono3py and FourPhonon, phonon Boltzmann transport with three-phonon scattering and randomly sampled four-phonon processes, after a fit of force constants to given forces (12 atoms, 910 three-phonon q-points): 9.2 min on 16 vCPUs (AMD EPYC).", "Together these used 5.4 vCPU-hours."]}}